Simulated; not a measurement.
{"formula": "BaSnAs2", "space_group": "I4/mcm", "property": "plasma frequency and Fermi velocity", "method": {"name": "r²SCAN+rVV10", "program": "The DFT code and BoltzTraP2 26.3.1", "known_error": "In our tests on 28 metals, its plasma frequencies missed the measured ones by 13% in the median and were mostly too high, most of all in the magnets Fe and FeSn, at 1.7 and 2.6 times the measured."}, "notes": ["BoltzTraP2 interpolated the bands from 1503 irreducible k-points. The sums over the Fermi surface are at 300 K, without spin–orbit coupling. The plasma frequency is Drude's, unscreened. All electrons are taken to have one mean free path λ, which isn't calculated. Correlations that make electrons heavier are left out."], "caution": "Some of these results are doubtful; see the notes after them.", "structure": {"cell": {"a": 7.981, "c": 7.059}, "sites": [["Ba", "4a", 0, 0, 0.25], ["Sn", "4b", 0, 0.5, 0.25], ["As", "8h", 0.1771, 0.6771, 0]], "relaxed_in": "r²SCAN+rVV10", "starting_structure": "a calculated one, made by putting other elements into a structure from the Materials Project or the Crystallography Open Database and relaxing it with the learned potential PET-OMat"}, "values": {"plasma_frequency_eV": 0.32, "rms_fermi_velocity_1e5_m_per_s": 2.45, "resistivity_times_mean_free_path_1e-16_ohm_m2": null, "lowest_plasma_frequency_eV": 0.27, "highest_plasma_frequency_eV": 0.39, "resistivity_times_mean_free_path_along_best_axis_1e-16_ohm_m2": null, "resistivity_times_mean_free_path_along_worst_axis_1e-16_ohm_m2": null}, "ground_state": {"method": "r²SCAN+rVV10", "program": "dft", "energy_above_hull_meV_per_atom": 1, "magnetic_order": "none"}, "notes_on_the_results": {"notes": ["The plasma frequency is 0.27 eV in the ab plane and 0.39 along c, with a root mean square of 0.32. On their own k-mesh, these sums have 0.018 states per eV and atom at the Fermi level.", "The resistivity times λ is 1700 × 10⁻¹⁶ Ω m² in the ab plane and 1000 along c, with a harmonic mean of 1400. A product of over 999 isn't given as a value, since it is only rough, and the k-mesh's noise can make it far too low.", "In this method it has few carriers, whose number rests on a slight overlap of the bands, so these figures are only rough.", "The remaining notes are on the crystal's structure and ground state.", "The ground state's bands, in r²SCAN+rVV10, touch or overlap only slightly, and that functional can close a real gap."]}, "run_times": {"this_property": ["r²SCAN+rVV10 single point with band energies (8 atoms, 5×5×5 k-mesh, bands at 40 k-points): 18 s on 4 vCPUs (AMD EPYC).", "r²SCAN+rVV10 single point with band energies, 8 runs (8 atoms, 5×5×5 k-mesh): from 7 s (bands at 102 k-points) to 34 s (bands at 1,503 k-points) on 16 vCPUs (AMD EPYC), summing to 1.9 min.", "BoltzTraP2, band interpolation and Boltzmann transport, 5 runs (8 atoms, 3 bands): from 3 s (40 irreducible k-points) to 14 s (1,503 irreducible k-points) on 4 vCPUs (AMD EPYC), summing to 29 s.", "Together these used 34 vCPU-minutes."]}}